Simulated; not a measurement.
{"formula": "BiMg2VO6", "space_group": "Cmcm", "property": "Seebeck coefficient against doping and temperature", "of": {"carriers": "electrons"}, "method": {"name": "Boltzmann equation at a constant relaxation time, on HSE06's bands with spin–orbit coupling, as our own script fitted them to its levels and r²SCAN's", "program": "The DFT code and BoltzTraP2 26.3.1"}, "notes": ["BoltzTraP2 interpolated the bands from 274 k-points that symmetry leaves distinct, and misses further points near the edges by about 2 meV.", "Each mass is that of one parabolic band with as many electrons and the same conductivity or Seebeck coefficient.", "While one sign of carrier conducts, the coefficient depends on how the relaxation time changes with energy, and not on its length. The second set of values has scattering in proportion to the density of states, which in doped crystals missed measurements by more, nearly always falling short, and sometimes had the wrong sign.", "The highest power factor is sought among the dopings of 10¹⁷ to 10²¹ per cm³ that give the coefficient the carriers' own sign, and leave the Fermi level within 0.5 eV of the gap.", "Doping only moves the Fermi level in the static crystal's bands, which is crude at 10²¹ per cm³. Phonon drag and polarons are left out, and whether the crystal can be so doped or so heated isn't calculated.", "The remaining notes are on the crystal's structure and ground state.", "With spin–orbit coupling a gap in r²SCAN is usually too narrow, so it needn't be nearer the real one than the gap without."], "caution": "Some of these results are doubtful; see the notes after them.", "values": {"seebeck_coefficient_microvolt_per_K": null}, "structure": {"cell": {"a": 7.909, "b": 12.312, "c": 5.448}, "sites": [["Bi", "4c", 0, 0.0921, 0.25], ["Mg", "8g", 0.1918, 0.4114, 0.25], ["V", "4c", 0, 0.6981, 0.25], ["O", "8e", 0.1693, 0, 0], ["O", "8f", 0, 0.3838, 0.0084], ["O", "8g", 0.1744, 0.7761, 0.25]], "relaxed_in": "r²SCAN", "starting_structure": "a calculated one from the Materials Project"}, "ground_state": {"method": "r²SCAN", "program": "dft", "energy_above_hull_meV_per_atom": 6, "magnetic_order": "none"}, "notes_on_the_results": {"notes": ["The fit to HSE06's levels misses by more than our check allows. So the figures are only a guide, and aren't counted as this crystal's values.", "The bands are r²SCAN's, corrected by a fit to HSE06's own levels at 62 k-points. Near the edges the fit misses a point that is left out of it by about 34 meV, on average.", "The bands have a gap of 4.33 eV, against a gap of 3.43 eV in r²SCAN with spin–orbit coupling.", "Within 0.3 eV of their bottom, the conduction bands have minima at the zone-boundary point k = (0.5, 0.5, 0) (one valley). Here k is in the reciprocal axes of the conventional cell. Near the valence band's top the fit misses one of HSE06's own levels by 130 meV. Valleys with a barrier of under 15 meV between them count as one.", "The values without an axis are for grains of all orientations side by side. It can conduct under 5% as well along b as it does at best, so the coefficient there is of little use.", "The remaining notes are on the crystal's structure and ground state.", "Without spin–orbit coupling, a wide gap in r²SCAN of an oxide of Bi is typically within about 10% of the measured edge of absorption."], "on_the_method": {"known_error": "In our only tests with gaps over 1 eV in r²SCAN, on three oxides and TiCoSb, whose gaps reach 2.2 eV, it fell short of all 14 measured coefficients, typically by a third."}}, "run_times": {"this_property": ["r²SCAN+SOC single point with band energies, 7 runs (20 atoms, 48 k-points): from 15 s (bands at 8 k-points) to 48 s (bands at 71 k-points) on 16 vCPUs (AMD EPYC), summing to 3.7 min.", "Gaussian-process model of a hybrid's correction to the bands, 5 runs: 1 to 4 s each on 4 vCPUs (Intel Xeon), summing to 13 s.", "HSE06+SOC single point with band energies, 8 runs (20 atoms, 3×3×3 k-mesh, light settings): from 96 s (bands at 6 k-points) to 2.3 min (bands at 9 k-points) on 32 vCPUs (AMD EPYC), summing to 15 min.", "BoltzTraP2, band interpolation and Boltzmann transport (20 atoms, 16 bands, 274 irreducible k-points): 6 s on 4 vCPUs (Intel Xeon).", "BoltzTraP2, band interpolation and search for valleys (20 atoms, 16 bands, 274 irreducible k-points): 3 s on 4 vCPUs (Intel Xeon).", "Together these used 9.0 vCPU-hours."]}}